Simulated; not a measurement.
{"formula": "FeRu3Ir4", "space_group": "C2/m", "property": "Mössbauer parameters", "of": {"nucleus": "193Ir"}, "method": {"name": "r²SCAN", "program": "dft", "known_error": "These runs use the DFT code's usual PAW data, as the ground state did."}, "notes": ["The hyperfine field rests on the calculated magnetic order, leaves out its orbital and dipolar parts, which can be as large, and isn't given as a value. It has hardly been tested at this nucleus, and may be several times off.", "Spin–orbit coupling is left out, which can move the gradients at and beside Ir. In our tests it moved some heavy elements' by next to nothing, and Bi's in Bi₂Se₃ by over half.", "The gradients are those of the magnetic state, whose order, uneven filling of the orbitals or slight distortion can give a site a gradient or an asymmetry that the structure's symmetry forbids.", "The remaining notes are on the crystal's structure and ground state.", "r²SCAN puts the magnetic metals Cr, Fe and Co too low in energy beside many of their compounds, so one that has been made can seem unstable, most of all where that element is among its competing phases.", "r²SCAN can give a metal moments that are too large, or that the real one lacks, and can choose the wrong order."], "caution": "Some of these results are doubtful; see the notes after them.", "values": {"sites": {"Ir1": {"isomer_shift_mm_per_s": 0.65, "quadrupole_splitting_mm_per_s": -0.35, "Vzz_1e21_V_per_m2": -2.28, "asymmetry": 0.25, "Vzz_axis": "at 45° to its shortest bond (to Ru)", "contact_hyperfine_field_T": null}, "Ir2": {"isomer_shift_mm_per_s": 0.62, "quadrupole_splitting_mm_per_s": 0.34, "Vzz_1e21_V_per_m2": 2.19, "asymmetry": 0.29, "Vzz_axis": "at 32° to its shortest bond (to Ru)", "contact_hyperfine_field_T": null}}, "mean_isomer_shift_mm_per_s": 0.64}, "structure": {"cell": {"a": 17.651, "b": 2.694, "c": 4.644, "beta": 94.79}, "sites": [["Fe", "2a", 0, 0, 0], ["Ru", "2d", 0, 0.5, 0.5], ["Ru", "4i", 0.2483, 0, 0.7524], ["Ir", "4i", 0.1246, 0, 0.3777], ["Ir", "4i", 0.3751, 0, 0.1237]], "relaxed_in": "r²SCAN", "starting_structure": "a calculated one from the Alexandria database"}, "ground_state": {"method": "r²SCAN", "program": "dft", "energy_above_hull_meV_per_atom": 74, "magnetic_order": "antiferromagnetic"}, "notes_on_the_results": {"notes": ["The parameters are for atoms at rest. Velocities are for the γ ray of 73 keV. The splitting has the sign of eQVzz, for the ground level's tabulated quadrupole moment Q of +751 mb (Stone, IAEA, INDC(NDS)-0833, 2021). A site's number counts its element's sites in the structure's order.", "At Ir1, a coarser mesh of k-points changes the quadrupole splitting by 0.03 mm/s.", "At Ir1 the calculation gives a contact hyperfine field of size 1.4 T.", "At Ir2, a coarser mesh of k-points changes the quadrupole splitting by 0.02 mm/s.", "At Ir2 the calculation gives a contact hyperfine field of size 19.0 T.", "By Löwdin's projections in the DFT code, Ir1's d orbitals hold 7.85 electrons, and dxy + dx²−y² − (dxz + dyz)/2 − dz² is +0.01, with z along the axis of Vzz; Ir2's d orbitals hold 7.88 electrons, and dxy + dx²−y² − (dxz + dyz)/2 − dz² is −0.08, with z along the axis of Vzz. These counts move charge from anions to cations, so they compare only between sites with like neighbours, and to about 0.03 electron. A positive imbalance makes Vzz more positive, but uneven p orbitals, which aren't counted, often outweigh it.", "The isomer shift is against Ir metal, from the density at the nucleus by a straight line that is fitted to the measured shifts of 7 sites. So few sites make the known error itself unsure, and five of them are complex ions, which we calculated in salts of our own choice."]}, "run_times": {"this_property": ["r²SCAN single point with electric field gradients (16 atoms, 1,000 k-points, spin-polarised): 6.2 min on 16 vCPUs (Intel Xeon).", "r²SCAN single point with electric field gradients on a coarser k-mesh as a check (16 atoms, 480 k-points, spin-polarised): 3.6 min on 16 vCPUs (Intel Xeon).", "r²SCAN single point (16 atoms, 480 k-points, spin-polarised): 2.8 min on 16 vCPUs (Intel Xeon).", "Together these used 3.3 vCPU-hours."]}}